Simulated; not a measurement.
{"formula": "GaP", "space_group": "F-43m", "property": "point defect", "of": {"defect": "S on P's site"}, "method": {"name": "r²SCAN supercell at one k-point, searched from several starting structures in PBEsol, corrected for its size, and set against HSE06's band edges, with the energies of the states that are stable or nearly so from a larger supercell of 128 atoms", "program": "VASP 6.6.1, with our DFT code for the band edges and the permittivity, and pydefect 0.10.1 for the correction", "known_error": "Twenty donors' levels were 0.15 eV from measured ones on average, but the seven deeper than 0.1 eV were 0.4 off and the worst 1.4; formation energies were 0.5 eV off for Schottky and Frenkel pairs, nearly all in halides, and a like calculation of neutral oxygen vacancies was 0.8 eV off; those tests had no larger supercell."}, "notes": ["Charges from +1 to −1 were calculated, in a supercell of 54 atoms whose images lie 11.6 Å apart. There, at one mean-value k-point, away from Γ, VASP relaxed eight defect structures with PBEsol, and then, with r²SCAN, the best at each charge that the defect held. A relaxation stops, often at its first step in the second functional, once it is predicted to gain under 4 meV more in the first or 8 meV in the second, and that gain is counted. One that runs out of steps may have up to 50 meV left. The size correction (after Kumagai and Oba) uses a static permittivity of 11.4.", "The remaining notes are on the crystal's structure and ground state.", "The gap in r²SCAN is typically 20 to 30% too narrow, by our tests."], "caution": "Some of these results are doubtful; see the notes after them.", "values": {"host_band_gap_eV": 2.27, "stable_charges": [1, 0], "transition_levels": [{"charges": "+1/0", "above_valence_band_eV": 2.26, "below_conduction_band_eV": 0.01, "kind": "probably a shallow donor"}], "formation_energy_with_fermi_level_at_valence_band_top_eV": {"+1": -0.58, "0": 1.68, "-1": 4.26}, "formation_energy_with_fermi_level_in_mid_gap_eV": 0.55, "growth_for_these_energies": {"favours_the_defect": "most", "chemical_potentials_from_elements_at_0_K_eV": {"S": -1.55, "P": -1.05}, "in_equilibrium_with": ["solid GaS from the Materials Project"]}, "unpaired_electrons": {"+1": 0, "0": 1}}, "measured": ["Measured on GaP (F-43m): defect level below the conduction band 0.1 eV (for S, donor, approximate).", "Measured on GaP (zincblende, F-43m): defect level below the conduction band 0.107 eV (for S, donor, P site).", "Measured on GaP (F-43m): defect level below the conduction band 0.107 eV (for S, donor).", "Measured on GaP (F-43m): defect level below the conduction band 107.1 meV (for S, donor, P site, optical).", "Measured on GaP (F-43m): defect level below the conduction band 104.2 meV, or 0.1042 eV (for S, donor)."], "structure": {"cell": {"a": 5.452}, "sites": [["Ga", "4a", 0, 0, 0], ["P", "4c", 0.25, 0.25, 0.25]], "relaxed_in": "r²SCAN", "starting_structure": "a measured one from the Crystallography Open Database"}, "ground_state": {"method": "r²SCAN", "program": "our DFT code", "energy_above_hull_meV_per_atom": 0, "magnetic_order": "none"}, "notes_on_the_results": {"notes": ["Aligned by the mean electrostatic potential, HSE06's valence-band top lies 0.25 eV below r²SCAN's, and its conduction-band bottom 0.16 eV above r²SCAN's, whose gap is 1.85 eV with the supercell's settings. Unless it is said below, a deep level stays put while those edges move, so its depth changes by that edge's shift.", "With r²SCAN, VASP also relaxed the states that are stable or nearly so in a larger supercell, of 128 atoms whose images lie 15.4 Å apart, and corrected them likewise. That changed their energies by 0.00 eV at +1 and −0.04 eV at 0. The results include those changes, while the structures and any other state's energy are the first cell's. Counting from the valence-band top, the first cell alone gave (+1/0) not settled.", "No negative state was found to be stable in the gap (though the crossing (0/−1) lies only 0.31 eV inside the conduction band). At a charge of 0 the electron has a wide orbital made of the band's own states, so that electron's energy is counted from the conduction-band bottom, and moves with it from r²SCAN to HSE06.", "At a charge of +1, it has 4 Ga at 2.43 to 2.46 Å, where P had 4 Ga at 2.36 Å. At a charge of 0, with one unpaired electron and 57% of the atoms' spin on three Ga and one S, it has 4 Ga at 2.43 Å, where P had 4 Ga at 2.36 Å.", "At a charge of −1 it or the atoms near it can rearrange, but the best such structure that was found misses being stable by 0.31 eV where it comes nearest: it has 4 Ga at 2.36 to 2.51 Å, where P had 4 Ga at 2.36 Å, and lies 0.3 Å off the site.", "These further numbers aren't settled. At a charge of 0 the search for a trapped electron found one that is bound by 0.16 eV, but only 18% of it lies on its leading atom. The distortion that traps the electron costs 0.19 eV, so that its light would peak at 1.92 eV.", "With the Fermi level less than 0.58 eV above the valence-band top its energy is below zero, so it would form until it had pushed the Fermi level back.", "The level (+1/0) is probably shallow, since nearly all of its depth is the correction for the cell's size. Only the nearest neighbours are listed, so longer bonds may be left out."]}, "run_times": {"this_property": ["Our DFT code, r²SCAN single point (2 atoms, 6×6×6 k-mesh): 5 s on 4 vCPUs (Intel Xeon).", "Our DFT code, HSE06 single point with band energies (2 atoms, 6×6×6 k-mesh, bands at 2 k-points): 8 s on 16 vCPUs (AMD EPYC).", "Our DFT code, r²SCAN single point with band energies (2 atoms, 432 k-points, bands at 4 k-points): 2 s on 4 vCPUs (AMD EPYC 9R45).", "Our DFT code, r²SCAN DFPT Γ-point phonons, permittivity and Born charges with their ground state (2 atoms, 7×7×7 k-mesh, 12×12×12 k-mesh for the density and further k-points of its own for the field's response): 9 s on 4 vCPUs (Intel Xeon 6975P-C).", "pydefect, finite-size charge corrections, 12 runs: 2 to 3 s each on 4 vCPUs (AMD EPYC), summing to 27 s.", "Its runs, timed or not, include those on the perfect crystal, and any on an element, but not those behind its hull of competing phases."]}}